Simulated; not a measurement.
{"material": "TaC on GaAs(110)", "family": "semiconductors under one contact", "design": {"semiconductor": "GaAs", "face": "(110)", "contact": "TaC"}, "name": "TaC on GaAs(110)", "semiconductor": "GaAs", "semiconductor_face": "(110)", "contact": "TaC", "contact_structure": "rock salt", "contact_space_group": "Fm-3m", "spin": "none, so any magnetic order is left out", "terminating_element": null, "segregated_element": null, "method": "Periodic cells of alternating semiconductor and contact, each with two interfaces and its own orientation of the contact, which takes the strain. The learned potential PET-MAD chose each cell's endings and arrangement. Our DFT code then relaxed all but the semiconductor's middle in r²SCAN (PAW, 480 eV). A barrier joins r²SCAN's Fermi level to the bulk's HSE06 band edges through the electrostatic potential in that middle, with spin–orbit coupling in the valence edge. It and the interface energy are means of the cell's two interfaces. The interface energy is against the bulk semiconductor and the strained contact, whose strain energy is the learned potential's, at the chemical potentials given, which are in the middle of any range that is left free, and against the pure element for any added atoms. That with no reservoir has each cell at the potentials that favour it least, of those that the two crystals allow. A relaxation has settled once its forces are under 0.12 eV/Å and the next step promises under 0.03 eV, or once they are under 0.35 eV/Å and two steps have gained under 0.03 eV.", "check_against_measurements": {"summary": "The calculated electron barriers were compared with 84 published values, for cleanly laid metals and a few silicides on 16 semiconductors, and their difference between two semiconductors under one contact was 0.42 eV off (root mean square), or 0.38 eV without two partly finished cases. Diamond, SiC, GaN and ZnO were then set aside, as their barriers had been 0.6 to 1.2 eV off in separate checks of changing the contact, and on the other eleven it was 0.30 eV off, against 0.58 eV for predicting none, with barriers that were 0.16 eV too low on average, and nearly 0.4 eV on ZnS, ZnTe and CdTe. The difference between two contacts on one III–V crystal was worse than predicting none, and so was that between two nitrides or other such compounds on Si or Ge. On Ge, counting a later comparison, six of the seven contacts that were calculated under 0.35 eV measure 0.49 to 0.60. The ordered alloys, InAs, GaSb, AlSb, AlP, BP, BAs, BeTe, CdSe, the polar faces of CdS, compound contacts on any of these but Si and Ge, hole barriers, interface energies and the effect of changing the face are unchecked.", "properties": {"electron barrier": {"bar": "missed, with an error in a change of 0.42 eV, against a bar of 0.40 and 1.50 for predicting no change, once two partly finished cases are counted", "least_change_taken_as_resolved": "0.45 eV"}}, "failed": {"a barrier's change between two contacts on one III–V crystal": "an error in a change of 0.22 eV, against a bar of 0.40 and 0.17 for predicting no change", "a barrier's change between two nitrides or other such compounds on Si or Ge": "an error in a change of 0.36 eV, against a bar of 0.40 and 0.26 for predicting no change"}}, "notes": ["arsenic's chemical potential is against its layers as r²SCAN relaxed them, which lie much further apart than in grey arsenic", "every interface is clean and at 0 K; the search lets the outer 3 to 4 Å of each crystal mix, which for a reactive metal can take up most or all of the contact, as that may be only 11 Å thick", "the search is short and can miss the lowest arrangement, and the barriers have no image lowering or band bending", "the k-mesh is shifted to leave out the zone's centre, so states at a band's very edge aren't sampled; a negative barrier means that the Fermi level lies in the band, and its size is rough", "VASP supplied the band edges' small steps from the k-mesh to the true extrema, and the spin–orbit shift"], "caution": "Some of these results are doubtful; see the notes after them.", "electron_barrier_eV": 0.17, "hole_barrier_eV": 1.05, "hse06_band_gap_eV": 1.23, "interface_energy_J_per_m2": 1.19, "interface_energy_with_no_reservoir_J_per_m2": 2.01, "values_are": "means over the cells", "cells_without_a_result": 0, "barrier_standard_error_eV": 0.08, "barrier_standard_error_is": "from the 0.14 eV by which such a contact's cells usually scatter", "chemical_potentials_against_the_elements_eV": {"Ga": -0.45, "As": -0.45, "Ta": -0.74, "C": -0.74}, "cells": [{"contact_face": "(111)", "contact_strains_percent": [3.8, 1.7], "area_angstrom2": 91.0, "formula": "C50As64Ga60Ta60", "electron_barrier_eV": 0.32, "hole_barrier_eV": 0.91, "interface_energy_J_per_m2": 1.14, "k_mesh": [6, 2, 1], "largest_force_eV_per_angstrom": 0.083, "relaxation_settled": true, "thickest_mixed_layer_angstrom": 0.0, "contact_atoms": 110, "contact_atoms_over_3.6_angstrom_from_the_semiconductors": 79, "structure_from_the_learned_potential": {"lattice_angstrom": [[0.0, 5.671, 0.0], [-16.039, 0.0, 0.0], [2.396, 0.092, 44.87]], "species": ["Ta", "Ta", "Ta", "Ta", "Ta", "Ta", "Ta", "Ta", "Ta", "Ta", "C", "C", "C", "C", "C", "C", "C", "C", "C", "C", "Ta", "Ta", "Ta", "Ta", "Ta", "Ta", "Ta", "Ta", "Ta", "Ta", "As", "As", "As", "As", "As", "As", "Ga", "Ga", "Ga", "Ga", "Ga", "Ga", "As", "As", "Ga", "Ga", "As", "As", "As", "As", "As", "As", "Ga", "Ga", "Ga", "Ga", "Ga", "Ga", "Ga", "Ga", "As", "As", "As", "As", "Ga", "As", "Ga", "As", "Ga", "As", "Ga", "As", "Ga", "As", "Ga", "As", "Ga", "As", "Ga", "As", "Ga", "As", "Ga", "As", "Ga", "As", "Ga", "As", "Ga", "As", "Ga", "As", "Ga", "As", "Ga", "As", "Ga", "As", "Ga", "As", "Ga", "As", "Ga", "As", "Ga", "As", "Ga", "As", "Ga", "As", "Ga", "As", "Ga", "As", "Ga", "As", "Ga", "As", "Ga", "As", "As", "As", "As", "As", "Ga", "Ga", "Ga", "Ga", "Ga", "Ga", "Ga", "Ga", "As", "As", "As", "As", "As", "As", "Ga", "Ga", "Ga", "As", "As", "Ga", "Ga", "Ga", "Ga", "Ga", "As", "As", "As", "As", "As", "As", "Ta", "Ta", "Ta", "Ta", "Ta", "Ta", "Ta", "Ta", "Ta", "Ta", "C", "C", "C", "C", "C", "C", "C", "C", "C", "C", "Ta", "Ta", "Ta", "Ta", "Ta", "Ta", "Ta", "Ta", "Ta", "Ta", "C", "C", "C", "C", "C", "C", "C", "C", "C", "C", "Ta", "Ta", "Ta", "Ta", "Ta", "Ta", "Ta", "Ta", "Ta", "Ta", "C", "C", "C", "C", "C", "C", "C", "C", "C", "C", "Ta", "Ta", "Ta", "Ta", "Ta", "Ta", "Ta", "Ta", "Ta", "Ta", "C", "C", "C", "C", "C", "C", "C", "C", "C", "C"], "cartesian_positions_angstrom": [[-1.993, 4.814, -18.781], [-0.373, 1.958, -18.753], [-3.614, 1.953, -18.753], [-5.224, 4.795, -18.706], [-14.803, 4.803, -18.706], [-13.197, 1.957, -18.652], [-6.833, 1.948, -18.652], [-10.016, 1.958, -18.598], [-8.42, 4.814, -18.602], [-11.611, 4.819, -18.601], [-1.995, 2.905, -17.524], [-0.382, 5.745, -17.496], [-3.608, 5.74, -17.495], [-14.821, 2.896, -17.444], [-5.211, 2.887, -17.444], [-13.225, 5.758, -17.367], [-6.806, 5.749, -17.368], [-11.629, 2.936, -17.326], [-8.404, 2.931, -17.326], [-10.016, 5.778, -17.303], [-3.557, 3.838, -16.397], [-0.44, 3.843, -16.397], [-1.996, 1.004, -16.398], [-14.871, 1.042, -16.303], [-5.16, 1.034, -16.304], [-13.303, 3.866, -16.256], [-6.733, 3.859, -16.256], [-10.018, 3.879, -16.21], [-11.652, 1.088, -16.171], [-8.379, 1.083, -16.172], [-2.002, 4.812, -14.5], [-0.492, 1.979, -14.423], [-3.504, 1.973, -14.421], [-10.015, 2.025, -14.293], [-6.632, 1.994, -14.312], [-13.401, 2.004, -14.312], [-4.969, 4.827, -14.226], [-15.083, 4.847, -14.225], [-8.223, 4.881, -14.195], [-11.832, 4.89, -14.193], [-2.001, 2.918, -12.311], [-10.015, 2.8, -11.928], [-4.196, 4.216, -11.992], [-15.84, 4.214, -11.992], [-6.165, 2.79, -11.928], [-13.867, 2.793, -11.927], [-8.09, 4.268, -11.894], [-11.94, 4.269, -11.893], [-2.002, 1.432, -10.225], [-6.053, 1.374, -9.986], [-13.99, 1.374, -9.986], [-10.02, 1.397, -9.968], [-16.018, 5.694, -10.054], [-4.024, 5.693, -10.052], [-8.043, 5.677, -9.91], [-11.998, 5.678, -9.91], [-2.002, 2.786, -8.098], [-14.059, 2.846, -8.007], [-5.986, 2.846, -8.007], [-10.022, 2.839, -7.984], [-0.022, 4.26, -8.054], [-3.983, 4.258, -8.052], [-8.014, 4.222, -7.982], [-12.031, 4.222, -7.983], [-12.029, 0.0, -6.015], [-14.034, 1.418, -6.015], [-8.019, 0.0, -6.015], [-10.024, 1.418, -6.015], [-4.01, 0.0, -6.015], [-6.015, 1.418, -6.015], [0.0, 0.0, -6.015], [-2.005, 1.418, -6.015], [-10.024, 2.835, -4.01], [-12.029, 4.253, -4.01], [-6.015, 2.835, -4.01], [-8.019, 4.253, -4.01], [-2.005, 2.835, -4.01], [-4.01, 4.253, -4.01], [-14.034, 2.835, -4.01], [0.0, 4.253, -4.01], [-8.019, 0.0, -2.005], [-10.024, 1.418, -2.005], [-4.01, 0.0, -2.005], [-6.015, 1.418, -2.005], [0.0, 0.0, -2.005], [-2.005, 1.418, -2.005], [-12.029, 0.0, -2.005], [-14.034, 1.418, -2.005], [-6.015, 2.835, 0.0], [-8.019, 4.253, 0.0], [-2.005, 2.835, 0.0], [-4.01, 4.253, 0.0], [-14.034, 2.835, 0.0], [0.0, 4.253, 0.0], [-10.024, 2.835, 0.0], [-12.029, 4.253, 0.0], [-4.01, 0.0, 2.005], [-6.015, 1.418, 2.005], [0.0, 0.0, 2.005], [-2.005, 1.418, 2.005], [-12.029, 0.0, 2.005], [-14.034, 1.418, 2.005], [-8.019, 0.0, 2.005], [-10.024, 1.418, 2.005], [-2.005, 2.835, 4.01], [-4.01, 4.253, 4.01], [-14.034, 2.835, 4.01], [0.0, 4.253, 4.01], [-10.024, 2.835, 4.01], [-12.029, 4.253, 4.01], [-6.015, 2.835, 4.01], [-8.019, 4.253, 4.01], [0.0, 0.0, 6.015], [-2.005, 1.418, 6.015], [-12.029, 0.0, 6.015], [-14.034, 1.418, 6.015], [-8.019, 0.0, 6.015], [-10.024, 1.418, 6.015], [-4.01, 0.0, 6.015], [-6.015, 1.418, 6.015], [-12.022, 4.223, 7.978], [-0.011, 4.223, 7.979], [-7.991, 4.26, 8.054], [-4.04, 4.26, 8.054], [-14.036, 2.848, 7.978], [-2.041, 2.845, 8.008], [-9.992, 2.846, 8.008], [-6.015, 2.781, 8.1], [-12.058, 5.682, 9.904], [-16.016, 5.684, 9.904], [-8.027, 5.68, 10.069], [-4.008, 5.679, 10.07], [-14.036, 1.402, 9.954], [-10.06, 1.369, 9.986], [-1.976, 1.369, 9.987], [-6.017, 1.432, 10.232], [-12.118, 4.277, 11.884], [-15.952, 4.278, 11.884], [-14.035, 2.805, 11.91], [-10.194, 2.799, 11.918], [-1.837, 2.8, 11.918], [-3.817, 4.191, 12.01], [-8.215, 4.192, 12.008], [-6.02, 2.869, 12.373], [-3.042, 5.045, 14.157], [-9.002, 5.022, 14.162], [-15.763, 4.988, 14.147], [-12.309, 4.985, 14.147], [-14.037, 2.003, 14.268], [-10.715, 2.005, 14.284], [-1.316, 2.005, 14.284], [-7.629, 1.867, 14.365], [-4.397, 1.87, 14.365], [-6.013, 4.772, 14.468], [-14.034, 5.797, 16.153], [-12.403, 2.921, 16.172], [-15.665, 2.924, 16.173], [-10.751, 5.791, 16.199], [-1.28, 5.795, 16.203], [-2.843, 2.926, 16.271], [-9.186, 2.92, 16.271], [-6.014, 2.89, 16.323], [-7.565, 5.756, 16.348], [-4.466, 5.76, 16.35], [-15.648, 1.057, 17.293], [-12.419, 1.054, 17.292], [-14.033, 3.894, 17.284], [-1.208, 3.9, 17.339], [-10.82, 3.893, 17.338], [-2.809, 1.071, 17.4], [-9.22, 1.064, 17.4], [-7.614, 3.858, 17.442], [-4.414, 3.862, 17.443], [-6.016, 1.023, 17.487], [-15.631, 4.848, 18.564], [-12.43, 4.844, 18.562], [-14.031, 2.018, 18.579], [-1.182, 2.018, 18.623], [-10.843, 2.011, 18.621], [-9.239, 4.829, 18.656], [-2.788, 4.836, 18.657], [-7.629, 1.991, 18.709], [-4.4, 1.996, 18.71], [-6.014, 4.79, 18.725], [-2.786, 2.957, 19.924], [-1.181, 5.807, 19.888], [-6.019, 2.922, 19.967], [-4.401, 5.771, 19.947], [-9.246, 2.946, 19.924], [-7.634, 5.764, 19.947], [-12.441, 2.971, 19.871], [-10.845, 5.795, 19.888], [-15.62, 2.978, 19.872], [-14.03, 5.809, 19.856], [-6.021, 1.047, 21.212], [-4.411, 3.898, 21.207], [-9.228, 1.06, 21.193], [-7.628, 3.892, 21.212], [-12.426, 1.082, 21.156], [-10.829, 3.911, 21.174], [-15.627, 1.09, 21.151], [-14.025, 3.931, 21.148], [-2.805, 1.07, 21.186], [-1.194, 3.923, 21.167], [-4.42, 2.01, 22.435], [-2.81, 4.861, 22.418], [-7.628, 2.003, 22.443], [-6.027, 4.835, 22.444], [-10.822, 2.029, 22.416], [-9.227, 4.848, 22.431], [-14.022, 2.052, 22.39], [-12.42, 4.878, 22.4], [-1.199, 2.042, 22.4], [-15.628, 4.886, 22.39], [-7.625, 5.798, 23.684], [-6.027, 2.968, 23.684], [-10.815, 5.817, 23.654], [-9.22, 2.978, 23.677], [-14.021, 5.833, 23.618], [-12.417, 2.996, 23.636], [-1.203, 5.825, 23.624], [-15.631, 3.001, 23.621], [-4.424, 5.802, 23.665], [-2.813, 2.982, 23.647], [-6.038, 1.086, 24.965], [-4.443, 3.922, 24.949], [-9.206, 1.095, 24.962], [-7.622, 3.927, 24.984], [-12.397, 1.108, 24.906], [-10.796, 3.935, 24.946], [-15.634, 1.119, 24.866], [-14.011, 3.952, 24.881], [-2.838, 1.095, 24.91], [-1.219, 3.944, 24.884]]}, "structure_relaxed_in_r2scan": {"lattice_angstrom": [[0.0, 5.671, 0.0], [-16.039, 0.0, 0.0], [2.404, 0.072, 45.01]], "species": ["Ta", "Ta", "Ta", "Ta", "Ta", "Ta", "Ta", "Ta", "Ta", "Ta", "C", "C", "C", "C", "C", "C", "C", "C", "C", "C", "Ta", "Ta", "Ta", "Ta", "Ta", "Ta", "Ta", "Ta", "Ta", "Ta", "As", "As", "As", "As", "As", "As", "Ga", "Ga", "Ga", "Ga", "Ga", "Ga", "As", "As", "Ga", "Ga", "As", "As", "As", "As", "As", "As", "Ga", "Ga", "Ga", "Ga", "Ga", "Ga", "Ga", "Ga", "As", "As", "As", "As", "Ga", "As", "Ga", "As", "Ga", "As", "Ga", "As", "Ga", "As", "Ga", "As", "Ga", "As", "Ga", "As", "Ga", "As", "Ga", "As", "Ga", "As", "Ga", "As", "Ga", "As", "Ga", "As", "Ga", "As", "Ga", "As", "Ga", "As", "Ga", "As", "Ga", "As", "Ga", "As", "Ga", "As", "Ga", "As", "Ga", "As", "Ga", "As", "Ga", "As", "Ga", "As", "Ga", "As", "Ga", "As", "As", "As", "As", "As", "Ga", "Ga", "Ga", "Ga", "Ga", "Ga", "Ga", "Ga", "As", "As", "As", "As", "As", "As", "Ga", "Ga", "Ga", "As", "As", "Ga", "Ga", "Ga", "Ga", "Ga", "As", "As", "As", "As", "As", "As", "Ta", "Ta", "Ta", "Ta", "Ta", "Ta", "Ta", "Ta", "Ta", "Ta", "C", "C", "C", "C", "C", "C", "C", "C", "C", "C", "Ta", "Ta", "Ta", "Ta", "Ta", "Ta", "Ta", "Ta", "Ta", "Ta", "C", "C", "C", "C", "C", "C", "C", "C", "C", "C", "Ta", "Ta", "Ta", "Ta", "Ta", "Ta", "Ta", "Ta", "Ta", "Ta", "C", "C", "C", "C", "C", "C", "C", "C", "C", "C", "Ta", "Ta", "Ta", "Ta", "Ta", "Ta", "Ta", "Ta", "Ta", "Ta", "C", "C", "C", "C", "C", "C", "C", "C", "C", "C"], "cartesian_positions_angstrom": [[-2.0, 4.74, -18.768], [-0.395, 1.908, -18.729], [-3.609, 1.905, -18.734], [-5.203, 4.725, -18.698], [-14.842, 4.727, -18.705], [-13.214, 1.922, -18.704], [-6.836, 1.925, -18.699], [-10.022, 1.937, -18.634], [-8.418, 4.761, -18.65], [-11.627, 4.757, -18.653], [-2.001, 2.84, -17.506], [-0.38, 5.679, -17.483], [-3.623, 5.678, -17.481], [-14.825, 2.862, -17.476], [-5.219, 2.86, -17.473], [-13.242, 5.713, -17.403], [-6.8, 5.712, -17.4], [-11.64, 2.895, -17.409], [-8.409, 2.896, -17.405], [-10.024, 5.728, -17.358], [-3.549, 3.739, -16.36], [-0.452, 3.741, -16.36], [-2.0, 0.907, -16.36], [-14.842, 1.048, -16.312], [-5.204, 1.046, -16.31], [-13.26, 3.798, -16.29], [-6.788, 3.794, -16.287], [-10.024, 3.805, -16.257], [-11.647, 1.063, -16.208], [-8.393, 1.057, -16.205], [-1.998, 4.698, -14.486], [-0.482, 1.885, -14.395], [-3.528, 1.887, -14.396], [-10.024, 1.981, -14.309], [-6.672, 2.047, -14.334], [-13.374, 2.045, -14.332], [-4.834, 4.967, -14.211], [-15.194, 4.97, -14.211], [-8.394, 4.82, -14.233], [-11.667, 4.826, -14.231], [-1.998, 2.984, -12.316], [-10.021, 2.777, -11.92], [-4.23, 4.234, -11.966], [-15.81, 4.24, -11.967], [-6.193, 2.796, -11.948], [-13.852, 2.798, -11.946], [-8.116, 4.273, -11.907], [-11.927, 4.272, -11.904], [-2.002, 1.471, -10.208], [-6.059, 1.398, -9.973], [-13.985, 1.399, -9.973], [-10.022, 1.396, -9.938], [-16.017, 5.724, -10.046], [-4.027, 5.723, -10.048], [-8.044, 5.68, -9.924], [-12.001, 5.68, -9.923], [-2.004, 2.799, -8.093], [-14.053, 2.858, -8.006], [-5.992, 2.857, -8.006], [-10.023, 2.85, -7.98], [-0.02, 4.272, -8.045], [-3.988, 4.272, -8.046], [-8.016, 4.232, -7.979], [-12.029, 4.233, -7.978], [-12.029, 0.0, -6.015], [-14.034, 1.418, -6.015], [-8.019, 0.0, -6.015], [-10.024, 1.418, -6.015], [-4.01, 0.0, -6.015], [-6.015, 1.418, -6.015], [0.0, 0.0, -6.015], [-2.005, 1.418, -6.015], [-10.024, 2.835, -4.01], [-12.029, 4.253, -4.01], [-6.015, 2.835, -4.01], [-8.019, 4.253, -4.01], [-2.005, 2.835, -4.01], [-4.01, 4.253, -4.01], [-14.034, 2.835, -4.01], [0.0, 4.253, -4.01], [-8.019, 0.0, -2.005], [-10.024, 1.418, -2.005], [-4.01, 0.0, -2.005], [-6.015, 1.418, -2.005], [0.0, 0.0, -2.005], [-2.005, 1.418, -2.005], [-12.029, 0.0, -2.005], [-14.034, 1.418, -2.005], [-6.015, 2.835, 0.0], [-8.019, 4.253, 0.0], [-2.005, 2.835, 0.0], [-4.01, 4.253, 0.0], [-14.034, 2.835, 0.0], [0.0, 4.253, 0.0], [-10.024, 2.835, 0.0], [-12.029, 4.253, 0.0], [-4.01, 0.0, 2.005], [-6.015, 1.418, 2.005], [0.0, 0.0, 2.005], [-2.005, 1.418, 2.005], [-12.029, 0.0, 2.005], [-14.034, 1.418, 2.005], [-8.019, 0.0, 2.005], [-10.024, 1.418, 2.005], [-2.005, 2.835, 4.01], [-4.01, 4.253, 4.01], [-14.034, 2.835, 4.01], [0.0, 4.253, 4.01], [-10.024, 2.835, 4.01], [-12.029, 4.253, 4.01], [-6.015, 2.835, 4.01], [-8.019, 4.253, 4.01], [0.0, 0.0, 6.015], [-2.005, 1.418, 6.015], [-12.029, 0.0, 6.015], [-14.034, 1.418, 6.015], [-8.019, 0.0, 6.015], [-10.024, 1.418, 6.015], [-4.01, 0.0, 6.015], [-6.015, 1.418, 6.015], [-12.022, 4.23, 7.975], [-0.004, 4.232, 7.976], [-7.996, 4.269, 8.048], [-4.03, 4.269, 8.047], [-14.033, 2.855, 7.974], [-2.029, 2.854, 8.006], [-9.997, 2.852, 8.007], [-6.014, 2.794, 8.093], [-12.05, 5.693, 9.905], [-16.014, 5.694, 9.907], [-8.029, 5.697, 10.066], [-3.993, 5.702, 10.06], [-14.032, 1.41, 9.936], [-10.06, 1.396, 9.982], [-1.962, 1.4, 9.981], [-6.012, 1.452, 10.199], [-12.124, 4.296, 11.888], [-15.939, 4.297, 11.891], [-14.031, 2.808, 11.903], [-10.207, 2.804, 11.946], [-1.819, 2.807, 11.947], [-3.809, 4.218, 12.0], [-8.214, 4.211, 12.008], [-6.007, 2.895, 12.362], [-3.07, 5.113, 14.147], [-8.971, 5.107, 14.15], [-15.659, 4.982, 14.178], [-12.389, 4.976, 14.179], [-14.035, 2.004, 14.276], [-10.726, 1.975, 14.287], [-1.305, 1.965, 14.285], [-7.654, 1.897, 14.352], [-4.384, 1.902, 14.346], [-6.02, 4.843, 14.433], [-14.034, 5.832, 16.2], [-12.414, 2.921, 16.181], [-15.653, 2.924, 16.181], [-10.795, 5.829, 16.237], [-1.23, 5.833, 16.231], [-2.816, 2.914, 16.252], [-9.219, 2.915, 16.257], [-6.019, 2.96, 16.255], [-7.562, 5.799, 16.349], [-4.477, 5.806, 16.348], [-15.646, 1.085, 17.362], [-12.418, 1.085, 17.364], [-14.033, 3.908, 17.325], [-1.212, 3.917, 17.356], [-10.822, 3.916, 17.362], [-2.806, 1.098, 17.419], [-9.228, 1.101, 17.425], [-7.626, 3.885, 17.424], [-4.408, 3.889, 17.42], [-6.017, 1.071, 17.466], [-15.639, 4.878, 18.588], [-12.43, 4.878, 18.589], [-14.035, 2.014, 18.607], [-1.188, 2.016, 18.653], [-10.841, 2.025, 18.657], [-9.221, 4.881, 18.653], [-2.81, 4.881, 18.642], [-7.625, 2.014, 18.674], [-4.407, 2.017, 18.677], [-6.018, 4.816, 18.726], [-2.793, 2.96, 19.948], [-1.197, 5.797, 19.935], [-6.018, 2.947, 19.976], [-4.41, 5.787, 19.974], [-9.24, 2.958, 19.953], [-7.625, 5.786, 19.979], [-12.435, 2.972, 19.919], [-10.834, 5.794, 19.941], [-15.631, 2.974, 19.914], [-14.031, 5.804, 19.916], [-6.018, 1.061, 21.242], [-4.403, 3.899, 21.261], [-9.221, 1.054, 21.259], [-7.632, 3.897, 21.271], [-12.417, 1.052, 21.236], [-10.829, 3.901, 21.233], [-15.634, 1.053, 21.219], [-14.031, 3.897, 21.197], [-2.817, 1.047, 21.253], [-1.206, 3.906, 21.215], [-4.42, 2.003, 22.499], [-2.807, 4.842, 22.482], [-7.621, 2.002, 22.504], [-6.023, 4.839, 22.507], [-10.824, 2.006, 22.482], [-9.224, 4.844, 22.499], [-14.03, 2.014, 22.454], [-12.431, 4.845, 22.465], [-1.198, 2.007, 22.463], [-15.63, 4.844, 22.454], [-7.626, 5.805, 23.764], [-6.023, 2.956, 23.748], [-10.824, 5.788, 23.729], [-9.234, 2.966, 23.732], [-14.03, 5.78, 23.704], [-12.428, 2.969, 23.706], [-1.205, 5.774, 23.706], [-15.638, 2.953, 23.704], [-4.407, 5.789, 23.742], [-2.8, 2.97, 23.712], [-6.028, 1.049, 25.052], [-4.424, 3.891, 25.024], [-9.213, 1.054, 25.047], [-7.621, 3.895, 25.047], [-12.414, 1.054, 25.004], [-10.816, 3.895, 25.022], [-15.637, 1.055, 24.984], [-14.026, 3.886, 24.98], [-2.823, 1.051, 25.009], [-1.207, 3.885, 24.988]]}}, {"contact_face": "(111)", "contact_strains_percent": [1.1, -5.2], "area_angstrom2": 90.9, "formula": "C55As59Ga56Ta66", "electron_barrier_eV": 0.11, "hole_barrier_eV": 1.11, "interface_energy_J_per_m2": 1.18, "k_mesh": [4, 2, 1], "largest_force_eV_per_angstrom": 0.108, "relaxation_settled": true, "thickest_mixed_layer_angstrom": 0.0, "contact_atoms": 121, "contact_atoms_over_3.6_angstrom_from_the_semiconductors": 83, "structure_from_the_learned_potential": {"lattice_angstrom": [[8.019, 0.0, 0.0], [0.0, 11.341, 0.0], [0.978, -3.848, 43.83]], "species": ["Ta", "Ta", "Ta", "Ta", "Ta", "Ta", "Ta", "Ta", "Ta", "Ta", "Ta", "C", "C", "C", "C", "C", "C", "C", "C", "C", "C", "C", "Ta", "Ta", "Ta", "Ta", "Ta", "Ta", "Ta", "Ta", "Ta", "Ta", "Ta", "As", "As", "As", "As", "As", "Ga", "As", "Ga", "Ga", "Ga", "Ga", "Ga", "As", "Ga", "As", "As", "Ga", "As", "As", "As", "Ga", "Ga", "As", "As", "Ga", "Ga", "Ga", "Ga", "Ga", "Ga", "As", "As", "As", "As", "Ga", "As", "Ga", "As", "Ga", "As", "Ga", "As", "Ga", "As", "Ga", "As", "Ga", "As", "Ga", "As", "Ga", "As", "Ga", "As", "Ga", "As", "Ga", "As", "Ga", "As", "Ga", "As", "Ga", "As", "Ga", "As", "Ga", "As", "Ga", "As", "Ga", "As", "Ga", "As", "Ga", "As", "Ga", "As", "Ga", "As", "Ga", "As", "Ga", "As", "Ga", "As", "Ga", "As", "Ga", "As", "As", "As", "Ga", "As", "Ga", "As", "Ga", "Ga", "Ga", "Ga", "As", "Ga", "Ga", "As", "As", "As", "Ga", "Ga", "As", "As", "Ga", "Ga", "As", "As", "As", "Ta", "Ta", "Ta", "Ta", "Ta", "Ta", "Ta", "Ta", "Ta", "Ta", "Ta", "C", "C", "C", "C", "C", "C", "C", "C", "C", "C", "C", "Ta", "Ta", "Ta", "Ta", "Ta", "Ta", "Ta", "Ta", "Ta", "Ta", "Ta", "C", "C", "C", "C", "C", "C", "C", "C", "C", "C", "C", "Ta", "Ta", "Ta", "Ta", "Ta", "Ta", "Ta", "Ta", "Ta", "Ta", "Ta", "C", "C", "C", "C", "C", "C", "C", "C", "C", "C", "C", "Ta", "Ta", "Ta", "Ta", "Ta", "Ta", "Ta", "Ta", "Ta", "Ta", "Ta", "C", "C", "C", "C", "C", "C", "C", "C", "C", "C", "C"], "cartesian_positions_angstrom": [[6.016, 0.452, -19.029], [3.832, 2.533, -19.007], [3.067, 10.742, -19.009], [1.619, 4.583, -18.984], [5.263, 8.677, -18.984], [7.455, 6.636, -18.968], [0.889, 1.49, -18.977], [0.203, 9.736, -18.972], [6.741, 3.565, -18.968], [2.367, 7.683, -18.963], [4.565, 5.635, -18.947], [2.072, 2.856, -17.726], [4.266, 0.79, -17.733], [6.496, 10.07, -17.704], [1.382, 11.088, -17.68], [5.719, 6.964, -17.648], [7.905, 4.927, -17.639], [3.529, 9.004, -17.648], [5.04, 3.916, -17.644], [2.845, 5.99, -17.641], [0.65, 8.035, -17.64], [7.221, 1.832, -17.642], [4.752, 10.434, -16.606], [3.274, 4.215, -16.535], [5.501, 2.118, -16.516], [6.899, 8.336, -16.488], [1.113, 6.318, -16.484], [2.533, 1.161, -16.492], [7.684, 11.404, -16.447], [0.38, 3.26, -16.367], [1.853, 9.378, -16.308], [6.194, 5.269, -16.306], [4.033, 7.344, -16.274], [2.241, 2.927, -14.518], [6.544, 3.234, -14.486], [5.721, 0.366, -14.473], [1.461, 11.451, -14.348], [2.107, 7.437, -14.304], [7.603, 9.768, -14.285], [5.98, 7.238, -14.239], [3.637, 10.133, -14.263], [4.008, 5.379, -14.24], [0.027, 5.485, -14.163], [2.116, 3.095, -12.045], [6.166, 3.165, -12.016], [4.112, 4.484, -11.957], [1.912, 8.297, -11.885], [3.903, 9.668, -11.928], [7.877, 9.583, -11.9], [5.869, 8.241, -11.854], [0.152, 4.534, -11.898], [6.026, 1.451, -10.223], [2.0, 1.429, -10.217], [8.002, 11.347, -10.144], [4.007, 11.373, -10.133], [2.023, 7.035, -9.852], [5.994, 6.994, -9.827], [4.01, 5.651, -9.839], [0.03, 5.709, -9.81], [6.013, 2.758, -8.066], [1.992, 2.752, -8.065], [6.021, 8.573, -7.969], [2.025, 8.581, -7.969], [0.009, 9.985, -8.067], [4.025, 9.999, -8.065], [3.997, 4.146, -7.971], [8.015, 4.163, -7.971], [0.0, 0.0, -6.015], [6.015, 7.088, -6.015], [0.0, 5.671, -6.015], [6.015, 1.418, -6.015], [4.01, 0.0, -6.015], [2.005, 7.088, -6.015], [4.01, 5.671, -6.015], [2.005, 1.418, -6.015], [2.005, 2.835, -4.01], [0.0, 9.924, -4.01], [2.005, 8.506, -4.01], [0.0, 4.253, -4.01], [6.015, 2.835, -4.01], [4.01, 9.924, -4.01], [6.015, 8.506, -4.01], [4.01, 4.253, -4.01], [4.01, 5.671, -2.005], [2.005, 1.418, -2.005], [4.01, 11.341, -2.005], [2.005, 7.088, -2.005], [8.019, 5.671, -2.005], [6.015, 1.418, -2.005], [8.019, 11.341, -2.005], [6.015, 7.088, -2.005], [6.015, 8.506, 0.0], [4.01, 4.253, 0.0], [6.015, 2.835, 0.0], [4.01, 9.924, 0.0], [2.005, 8.506, 0.0], [0.0, 4.253, 0.0], [2.005, 2.835, 0.0], [0.0, 9.924, 0.0], [0.0, 0.0, 2.005], [6.015, 7.088, 2.005], [0.0, 5.671, 2.005], [6.015, 1.418, 2.005], [4.01, 0.0, 2.005], [2.005, 7.088, 2.005], [4.01, 5.671, 2.005], [2.005, 1.418, 2.005], [2.005, 2.835, 4.01], [0.0, 9.924, 4.01], [2.005, 8.506, 4.01], [0.0, 4.253, 4.01], [6.015, 2.835, 4.01], [4.01, 9.924, 4.01], [6.015, 8.506, 4.01], [4.01, 4.253, 4.01], [4.01, 5.671, 6.015], [2.005, 1.418, 6.015], [4.01, 0.0, 6.015], [2.005, 7.088, 6.015], [0.0, 5.671, 6.015], [6.015, 1.418, 6.015], [0.0, 0.0, 6.015], [6.015, 7.088, 6.015], [0.017, 4.188, 7.923], [4.002, 4.259, 8.008], [6.016, 2.902, 7.909], [8.01, 9.923, 8.104], [2.032, 2.867, 7.929], [4.002, 9.926, 8.124], [1.982, 8.502, 8.046], [6.002, 8.501, 8.043], [7.957, 5.479, 9.921], [4.107, 11.574, 9.959], [6.128, 1.574, 9.898], [0.058, 11.452, 10.022], [3.904, 5.571, 10.057], [2.036, 1.536, 9.939], [5.989, 6.889, 9.971], [1.859, 6.944, 10.0], [1.946, 2.442, 12.18], [5.974, 2.407, 12.173], [3.888, 4.256, 12.247], [0.027, 4.511, 12.286], [6.259, 7.383, 12.284], [1.365, 7.539, 12.285], [4.414, 11.522, 12.412], [0.15, 10.967, 12.448], [3.849, 8.565, 12.474], [4.067, 2.167, 14.275], [1.909, 4.249, 14.28], [6.274, 11.501, 14.305], [7.742, 6.31, 14.327], [0.415, 9.382, 14.417], [1.167, 1.137, 14.42], [7.039, 3.251, 14.43], [3.385, 10.392, 14.454], [4.813, 5.285, 14.457], [5.502, 8.344, 14.555], [2.647, 7.386, 14.555], [5.273, 3.54, 15.584], [6.735, 9.769, 15.612], [2.372, 2.546, 15.592], [7.466, 1.484, 15.597], [3.097, 5.587, 15.623], [4.545, 0.475, 15.616], [1.608, 10.751, 15.621], [0.202, 4.606, 15.63], [0.879, 7.653, 15.671], [6.034, 6.632, 15.679], [3.814, 8.716, 15.77], [5.738, 1.817, 16.901], [3.558, 3.865, 16.925], [1.377, 5.924, 16.928], [2.824, 0.817, 16.925], [0.655, 2.863, 16.92], [7.922, 11.11, 16.941], [5.033, 10.113, 16.954], [6.494, 4.914, 16.949], [7.216, 8.015, 16.971], [2.064, 9.046, 16.982], [4.302, 6.966, 16.995], [1.827, 4.211, 18.258], [6.928, 3.179, 18.246], [4.01, 2.151, 18.253], [2.547, 7.312, 18.274], [7.659, 6.278, 18.265], [4.745, 5.234, 18.261], [3.274, 10.423, 18.259], [0.348, 9.391, 18.283], [5.466, 8.354, 18.277], [1.09, 1.136, 18.249], [6.197, 11.456, 18.271], [0.814, 7.65, 19.602], [5.921, 6.614, 19.606], [3.006, 5.578, 19.594], [1.541, 10.755, 19.594], [6.643, 9.717, 19.606], [3.731, 8.693, 19.605], [2.274, 2.489, 19.592], [7.377, 1.469, 19.588], [4.459, 0.437, 19.6], [0.088, 4.547, 19.59], [5.191, 3.517, 19.582], [1.263, 5.913, 20.89], [6.367, 4.88, 20.891], [3.449, 3.85, 20.893], [1.99, 9.02, 20.897], [7.094, 7.98, 20.902], [4.179, 6.952, 20.892], [2.719, 0.766, 20.901], [7.821, 11.082, 20.903], [4.906, 10.049, 20.908], [0.534, 2.824, 20.896], [5.636, 1.796, 20.902], [0.254, 9.35, 22.2], [5.356, 8.309, 22.196], [2.439, 7.283, 22.189], [0.98, 1.1, 22.198], [6.083, 11.413, 22.212], [3.167, 10.376, 22.199], [1.708, 4.183, 22.205], [6.813, 3.158, 22.196], [3.893, 2.129, 22.208], [7.546, 6.239, 22.198], [4.628, 5.218, 22.189], [0.709, 7.607, 23.518], [5.808, 6.573, 23.526], [2.889, 5.542, 23.51], [1.432, 10.716, 23.533], [6.543, 9.685, 23.529], [3.619, 8.647, 23.531], [2.153, 2.466, 23.542], [7.265, 1.437, 23.538], [4.345, 0.415, 23.542], [-0.027, 4.518, 23.543], [5.072, 3.488, 23.529]]}, "structure_relaxed_in_r2scan": {"lattice_angstrom": [[8.019, 0.0, 0.0], [0.0, 11.341, 0.0], [1.066, -3.865, 43.82]], "species": ["Ta", "Ta", "Ta", "Ta", "Ta", "Ta", "Ta", "Ta", "Ta", "Ta", "Ta", "C", "C", "C", "C", "C", "C", "C", "C", "C", "C", "C", "Ta", "Ta", "Ta", "Ta", "Ta", "Ta", "Ta", "Ta", "Ta", "Ta", "Ta", "As", "As", "As", "As", "As", "Ga", "As", "Ga", "Ga", "Ga", "Ga", "Ga", "As", "Ga", "As", "As", "Ga", "As", "As", "As", "Ga", "Ga", "As", "As", "Ga", "Ga", "Ga", "Ga", "Ga", "Ga", "As", "As", "As", "As", "Ga", "As", "Ga", "As", "Ga", "As", "Ga", "As", "Ga", "As", "Ga", "As", "Ga", "As", "Ga", "As", "Ga", "As", "Ga", "As", "Ga", "As", "Ga", "As", "Ga", "As", "Ga", "As", "Ga", "As", "Ga", "As", "Ga", "As", "Ga", "As", "Ga", "As", "Ga", "As", "Ga", "As", "Ga", "As", "Ga", "As", "Ga", "As", "Ga", "As", "Ga", "As", "Ga", "As", "Ga", "As", "As", "As", "Ga", "As", "Ga", "As", "Ga", "Ga", "Ga", "Ga", "As", "Ga", "Ga", "As", "As", "As", "Ga", "Ga", "As", "As", "Ga", "Ga", "As", "As", "As", "Ta", "Ta", "Ta", "Ta", "Ta", "Ta", "Ta", "Ta", "Ta", "Ta", "Ta", "C", "C", "C", "C", "C", "C", "C", "C", "C", "C", "C", "Ta", "Ta", "Ta", "Ta", "Ta", "Ta", "Ta", "Ta", "Ta", "Ta", "Ta", "C", "C", "C", "C", "C", "C", "C", "C", "C", "C", "C", "Ta", "Ta", "Ta", "Ta", "Ta", "Ta", "Ta", "Ta", "Ta", "Ta", "Ta", "C", "C", "C", "C", "C", "C", "C", "C", "C", "C", "C", "Ta", "Ta", "Ta", "Ta", "Ta", "Ta", "Ta", "Ta", "Ta", "Ta", "Ta", "C", "C", "C", "C", "C", "C", "C", "C", "C", "C", "C"], "cartesian_positions_angstrom": [[6.043, 0.467, -18.995], [3.863, 2.525, -18.984], [3.109, 10.78, -18.997], [1.661, 4.597, -18.972], [5.32, 8.709, -18.967], [7.494, 6.657, -18.955], [0.912, 1.513, -18.966], [0.188, 9.737, -18.965], [6.755, 3.572, -18.978], [2.384, 7.695, -18.978], [4.569, 5.652, -18.954], [2.105, 2.852, -17.704], [4.283, 0.785, -17.729], [6.52, 10.067, -17.693], [1.406, 11.113, -17.688], [5.746, 6.974, -17.653], [7.945, 4.93, -17.67], [3.565, 9.032, -17.671], [5.059, 3.925, -17.669], [2.869, 5.987, -17.654], [0.675, 8.041, -17.657], [7.251, 1.84, -17.658], [4.791, 10.442, -16.572], [3.333, 4.224, -16.511], [5.534, 2.11, -16.518], [6.958, 8.352, -16.468], [1.144, 6.328, -16.482], [2.582, 1.189, -16.46], [7.705, 11.413, -16.459], [0.389, 3.26, -16.41], [1.89, 9.384, -16.362], [6.234, 5.263, -16.392], [4.043, 7.361, -16.353], [2.288, 2.966, -14.522], [6.547, 3.262, -14.48], [5.666, 0.432, -14.432], [1.463, 11.521, -14.332], [2.128, 7.504, -14.331], [7.649, 9.822, -14.306], [6.02, 7.245, -14.217], [3.588, 10.141, -14.262], [4.117, 5.427, -14.243], [-0.004, 5.466, -14.175], [2.126, 3.116, -12.064], [6.164, 3.117, -12.034], [4.134, 4.492, -11.95], [1.874, 8.278, -11.911], [3.866, 9.679, -11.921], [7.845, 9.598, -11.914], [5.837, 8.25, -11.897], [0.137, 4.526, -11.898], [6.005, 1.446, -10.19], [1.988, 1.454, -10.213], [7.99, 11.353, -10.162], [3.982, 11.371, -10.135], [2.007, 7.044, -9.843], [5.978, 7.021, -9.837], [3.997, 5.662, -9.841], [0.005, 5.72, -9.822], [6.001, 2.762, -8.067], [1.978, 2.761, -8.073], [6.017, 8.584, -7.979], [2.018, 8.588, -7.974], [0.007, 9.994, -8.067], [4.017, 10.003, -8.055], [3.988, 4.154, -7.965], [8.0, 4.175, -7.969], [0.0, 0.0, -6.015], [6.015, 7.088, -6.015], [0.0, 5.671, -6.015], [6.015, 1.418, -6.015], [4.01, 0.0, -6.015], [2.005, 7.088, -6.015], [4.01, 5.671, -6.015], [2.005, 1.418, -6.015], [2.005, 2.835, -4.01], [0.0, 9.924, -4.01], [2.005, 8.506, -4.01], [0.0, 4.253, -4.01], [6.015, 2.835, -4.01], [4.01, 9.924, -4.01], [6.015, 8.506, -4.01], [4.01, 4.253, -4.01], [4.01, 5.671, -2.005], [2.005, 1.418, -2.005], [4.01, 11.341, -2.005], [2.005, 7.088, -2.005], [8.019, 5.671, -2.005], [6.015, 1.418, -2.005], [8.019, 11.341, -2.005], [6.015, 7.088, -2.005], [6.015, 8.506, 0.0], [4.01, 4.253, 0.0], [6.015, 2.835, 0.0], [4.01, 9.924, 0.0], [2.005, 8.506, 0.0], [0.0, 4.253, 0.0], [2.005, 2.835, 0.0], [0.0, 9.924, 0.0], [0.0, 0.0, 2.005], [6.015, 7.088, 2.005], [0.0, 5.671, 2.005], [6.015, 1.418, 2.005], [4.01, 0.0, 2.005], [2.005, 7.088, 2.005], [4.01, 5.671, 2.005], [2.005, 1.418, 2.005], [2.005, 2.835, 4.01], [0.0, 9.924, 4.01], [2.005, 8.506, 4.01], [0.0, 4.253, 4.01], [6.015, 2.835, 4.01], [4.01, 9.924, 4.01], [6.015, 8.506, 4.01], [4.01, 4.253, 4.01], [4.01, 5.671, 6.015], [2.005, 1.418, 6.015], [4.01, 0.0, 6.015], [2.005, 7.088, 6.015], [0.0, 5.671, 6.015], [6.015, 1.418, 6.015], [0.0, 0.0, 6.015], [6.015, 7.088, 6.015], [0.005, 4.191, 7.919], [3.968, 4.313, 8.026], [5.976, 2.93, 7.92], [7.985, 9.937, 8.067], [2.027, 2.872, 7.939], [3.981, 9.913, 8.101], [1.942, 8.503, 8.048], [5.989, 8.491, 8.064], [7.945, 5.462, 9.952], [4.101, 11.534, 9.971], [6.107, 1.567, 9.89], [0.05, 11.454, 10.003], [3.831, 5.641, 10.12], [2.039, 1.526, 9.935], [5.965, 6.878, 9.957], [1.782, 7.032, 10.016], [1.966, 2.461, 12.186], [5.942, 2.25, 12.228], [3.825, 4.319, 12.245], [0.01, 4.517, 12.32], [6.372, 7.403, 12.261], [1.219, 7.788, 12.277], [4.327, 11.536, 12.437], [0.132, 10.936, 12.424], [3.866, 8.526, 12.423], [4.08, 2.131, 14.362], [1.921, 4.199, 14.352], [6.286, 11.425, 14.37], [7.733, 6.265, 14.355], [0.42, 9.363, 14.446], [1.165, 1.062, 14.413], [7.01, 3.208, 14.439], [3.38, 10.341, 14.456], [4.796, 5.237, 14.454], [5.503, 8.3, 14.528], [2.64, 7.331, 14.493], [5.281, 3.513, 15.611], [6.729, 9.704, 15.641], [2.369, 2.493, 15.622], [7.468, 1.454, 15.605], [3.089, 5.556, 15.634], [4.543, 0.427, 15.637], [1.633, 10.712, 15.648], [0.208, 4.57, 15.638], [0.899, 7.629, 15.667], [6.025, 6.598, 15.674], [3.812, 8.662, 15.736], [5.754, 1.792, 16.913], [3.578, 3.852, 16.946], [1.388, 5.896, 16.932], [2.818, 0.756, 16.937], [0.641, 2.814, 16.911], [7.922, 11.068, 16.937], [5.029, 10.049, 16.965], [6.485, 4.887, 16.94], [7.213, 7.973, 16.964], [2.095, 9.008, 16.982], [4.298, 6.926, 16.979], [1.843, 4.179, 18.254], [6.957, 3.152, 18.256], [4.03, 2.119, 18.254], [2.565, 7.276, 18.277], [7.679, 6.251, 18.269], [4.766, 5.205, 18.279], [3.301, 10.383, 18.275], [0.375, 9.358, 18.284], [5.486, 8.317, 18.283], [1.112, 1.098, 18.262], [6.215, 11.42, 18.268], [0.852, 7.624, 19.634], [5.943, 6.584, 19.62], [3.052, 5.571, 19.633], [1.584, 10.726, 19.628], [6.689, 9.692, 19.636], [3.77, 8.661, 19.632], [2.318, 2.468, 19.631], [7.414, 1.433, 19.606], [4.493, 0.41, 19.629], [0.126, 4.532, 19.609], [5.227, 3.489, 19.616], [1.318, 5.889, 20.886], [6.431, 4.862, 20.892], [3.504, 3.833, 20.89], [2.043, 8.991, 20.901], [7.15, 7.954, 20.892], [4.237, 6.928, 20.902], [2.775, 0.742, 20.899], [7.876, 11.06, 20.904], [4.964, 10.025, 20.901], [0.588, 2.804, 20.89], [5.698, 1.776, 20.9], [0.326, 9.326, 22.168], [5.432, 8.288, 22.156], [2.512, 7.253, 22.164], [1.06, 1.075, 22.173], [6.147, 11.397, 22.172], [3.238, 10.358, 22.171], [1.789, 4.173, 22.179], [6.894, 3.139, 22.168], [3.961, 2.107, 22.166], [7.624, 6.227, 22.173], [4.705, 5.187, 22.155], [0.804, 7.596, 23.515], [5.902, 6.566, 23.512], [2.987, 5.538, 23.517], [1.526, 10.701, 23.524], [6.631, 9.668, 23.509], [3.711, 8.638, 23.519], [2.249, 2.453, 23.523], [7.357, 1.423, 23.53], [4.439, 0.392, 23.529], [0.066, 4.507, 23.521], [5.169, 3.479, 23.522]]}}, {"contact_face": "(111)", "contact_strains_percent": [3.8, -4.7], "area_angstrom2": 68.2, "formula": "C40As44Ga42Ta48", "electron_barrier_eV": 0.08, "hole_barrier_eV": 1.14, "interface_energy_J_per_m2": 1.23, "rough_electron_barriers_at_the_semiconductors_upper_and_lower_faces_from_the_field_in_its_middle_eV": [0.01, 0.15], "k_mesh": [6, 2, 1], "largest_force_eV_per_angstrom": 0.068, "relaxation_settled": true, "thickest_mixed_layer_angstrom": 0.0, "contact_atoms": 88, "contact_atoms_over_3.6_angstrom_from_the_semiconductors": 66, "structure_from_the_learned_potential": {"lattice_angstrom": [[0.0, 5.671, 0.0], [-12.029, 0.0, 0.0], [-0.996, -2.241, 43.438]], "species": ["Ta", "Ta", "Ta", "Ta", "Ta", "Ta", "Ta", "Ta", "C", "C", "C", "C", "C", "C", "C", "C", "Ta", "Ta", "Ta", "Ta", "Ta", "Ta", "Ta", "Ta", "As", "As", "As", "Ga", "As", "Ga", "Ga", "As", "As", "Ga", "As", "Ga", "Ga", "Ga", "Ga", "Ga", "As", "As", "As", "Ga", "As", "Ga", "As", "Ga", "As", "Ga", "As", "Ga", "As", "Ga", "As", "Ga", "As", "Ga", "As", "Ga", "As", "Ga", "As", "Ga", "As", "Ga", "As", "Ga", "As", "Ga", "As", "Ga", "As", "Ga", "As", "Ga", "As", "Ga", "As", "Ga", "As", "Ga", "As", "Ga", "As", "As", "As", "As", "Ga", "Ga", "Ga", "Ga", "Ga", "Ga", "As", "As", "As", "As", "As", "Ga", "As", "Ga", "Ga", "Ga", "Ga", "Ga", "As", "As", "As", "As", "Ta", "Ta", "Ta", "Ta", "Ta", "Ta", "Ta", "Ta", "C", "C", "C", "C", "C", "C", "C", "C", "Ta", "Ta", "Ta", "Ta", "Ta", "Ta", "Ta", "Ta", "C", "C", "C", "C", "C", "C", "C", "C", "Ta", "Ta", "Ta", "Ta", "Ta", "Ta", "Ta", "Ta", "C", "C", "C", "C", "C", "C", "C", "C", "Ta", "Ta", "Ta", "Ta", "Ta", "Ta", "Ta", "Ta", "C", "C", "C", "C", "C", "C", "C", "C"], "cartesian_positions_angstrom": [[-1.996, 4.595, -16.871], [-3.517, 1.791, -16.853], [-0.475, 1.785, -16.851], [-10.995, 4.594, -16.819], [-5.026, 4.6, -16.823], [-9.498, 1.799, -16.795], [-6.524, 1.804, -16.798], [-8.011, 4.605, -16.762], [-1.997, 2.741, -15.595], [-0.479, 5.554, -15.564], [-3.517, 5.558, -15.566], [-11.006, 2.756, -15.517], [-5.018, 2.761, -15.519], [-9.52, 5.586, -15.479], [-6.506, 5.59, -15.48], [-8.012, 2.768, -15.444], [-1.999, 0.855, -14.462], [-11.035, 0.899, -14.36], [-4.994, 0.902, -14.363], [-0.516, 3.718, -14.378], [-3.478, 3.721, -14.379], [-8.015, 0.9, -14.267], [-9.547, 3.756, -14.238], [-6.475, 3.759, -14.238], [-4.776, 4.861, -12.368], [-11.258, 4.856, -12.363], [-2.001, 4.772, -12.361], [-2.002, 2.218, -12.285], [-8.014, 4.651, -12.261], [-6.525, 1.9, -12.236], [-9.52, 1.894, -12.235], [-2.001, 1.378, -10.008], [-6.074, 1.438, -9.928], [-4.101, 5.688, -10.032], [-9.952, 1.434, -9.924], [-11.93, 5.69, -10.028], [-8.013, 5.63, -9.925], [-2.004, 2.828, -8.03], [-6.016, 2.87, -7.959], [-10.019, 2.872, -7.958], [-12.03, 4.242, -8.062], [-4.006, 4.243, -8.063], [-8.017, 4.223, -7.982], [0.0, 0.0, -6.015], [-2.005, 1.418, -6.015], [-8.019, 0.0, -6.015], [-10.024, 1.418, -6.015], [-4.01, 0.0, -6.015], [-6.015, 1.418, -6.015], [-10.024, 2.835, -4.01], [0.0, 4.253, -4.01], [-6.015, 2.835, -4.01], [-8.019, 4.253, -4.01], [-2.005, 2.835, -4.01], [-4.01, 4.253, -4.01], [-8.019, 0.0, -2.005], [-10.024, 1.418, -2.005], [-4.01, 0.0, -2.005], [-6.015, 1.418, -2.005], [0.0, 0.0, -2.005], [-2.005, 1.418, -2.005], [-6.015, 2.835, 0.0], [-8.019, 4.253, 0.0], [-2.005, 2.835, 0.0], [-4.01, 4.253, 0.0], [-10.024, 2.835, 0.0], [-12.029, 4.253, 0.0], [-4.01, 0.0, 2.005], [-6.015, 1.418, 2.005], [0.0, 0.0, 2.005], [-2.005, 1.418, 2.005], [-8.019, 0.0, 2.005], [-10.024, 1.418, 2.005], [-2.005, 2.835, 4.01], [-4.01, 4.253, 4.01], [-10.024, 2.835, 4.01], [-12.029, 4.253, 4.01], [-6.015, 2.835, 4.01], [-8.019, 4.253, 4.01], [0.0, 0.0, 6.015], [-2.005, 1.418, 6.015], [-8.019, 0.0, 6.015], [-10.024, 1.418, 6.015], [-4.01, 0.0, 6.015], [-6.015, 1.418, 6.015], [-3.997, 4.231, 8.003], [-8.032, 4.232, 8.004], [-12.028, 4.261, 8.056], [-6.015, 2.854, 7.984], [-1.982, 2.821, 8.027], [-10.046, 2.82, 8.028], [-4.029, 5.7, 9.938], [-8.001, 5.7, 9.94], [-12.03, 5.642, 10.098], [-6.015, 1.419, 9.979], [-2.016, 1.374, 10.056], [-10.014, 1.374, 10.059], [-4.061, 4.315, 11.929], [-7.961, 4.314, 11.929], [-6.011, 2.862, 11.914], [-12.028, 4.054, 12.01], [-2.146, 2.801, 12.018], [-9.879, 2.803, 12.022], [-4.407, 5.016, 14.192], [-7.617, 5.016, 14.193], [-0.008, 4.596, 14.324], [-6.003, 2.054, 14.28], [-2.816, 1.908, 14.321], [-9.19, 1.907, 14.322], [-12.012, 1.738, 14.403], [-6.006, 5.86, 16.221], [-4.469, 3.008, 16.244], [-7.538, 3.008, 16.244], [-2.976, 5.85, 16.343], [-1.457, 2.974, 16.364], [-9.032, 5.847, 16.349], [-10.546, 2.973, 16.368], [-12.017, 5.822, 16.538], [-6.002, 3.986, 17.439], [-4.499, 1.153, 17.464], [-7.506, 1.152, 17.467], [-2.996, 3.975, 17.506], [-9.007, 3.974, 17.51], [-1.506, 1.161, 17.584], [-10.499, 1.161, 17.588], [-12.017, 3.944, 17.626], [-6.0, 2.133, 18.759], [-4.513, 4.941, 18.781], [-7.485, 4.937, 18.784], [-3.019, 2.131, 18.816], [-8.981, 2.129, 18.819], [-1.516, 4.92, 18.865], [-10.484, 4.918, 18.867], [-12.016, 2.116, 18.88], [-12.016, 0.239, 20.148], [-10.496, 3.081, 20.153], [-3.017, 0.273, 20.116], [-1.507, 3.087, 20.152], [-6.0, 0.282, 20.09], [-4.514, 3.117, 20.108], [-8.985, 0.265, 20.119], [-7.488, 3.111, 20.11], [-3.006, 4.093, 21.441], [-1.496, 1.24, 21.448], [-6.001, 4.1, 21.424], [-4.505, 1.262, 21.421], [-8.994, 4.083, 21.446], [-7.496, 1.254, 21.425], [-12.013, 4.073, 21.466], [-10.502, 1.231, 21.452], [-1.491, 5.071, 22.723], [-12.01, 2.224, 22.727], [-4.506, 5.094, 22.712], [-3.0, 2.251, 22.718], [-7.503, 5.08, 22.717], [-6.005, 2.256, 22.714], [-10.503, 5.058, 22.727], [-9.001, 2.232, 22.722], [-4.504, 3.248, 23.988], [-2.995, 0.4, 23.979], [-7.509, 3.237, 24.006], [-6.01, 0.404, 23.989], [-10.501, 3.223, 24.014], [-9.004, 0.388, 24.008], [-1.483, 3.233, 23.996], [-12.004, 0.385, 23.999], [-2.993, 4.228, 25.304], [-1.475, 1.381, 25.296], [-6.02, 4.225, 25.319], [-4.511, 1.392, 25.293], [-9.007, 4.21, 25.34], [-7.52, 1.383, 25.321], [-11.994, 4.21, 25.324], [-10.494, 1.373, 25.325]]}, "structure_relaxed_in_r2scan": {"lattice_angstrom": [[0.0, 5.671, 0.0], [-12.029, 0.0, 0.0], [-0.992, -2.28, 43.485]], "species": ["Ta", "Ta", "Ta", "Ta", "Ta", "Ta", "Ta", "Ta", "C", "C", "C", "C", "C", "C", "C", "C", "Ta", "Ta", "Ta", "Ta", "Ta", "Ta", "Ta", "Ta", "As", "As", "As", "Ga", "As", "Ga", "Ga", "As", "As", "Ga", "As", "Ga", "Ga", "Ga", "Ga", "Ga", "As", "As", "As", "Ga", "As", "Ga", "As", "Ga", "As", "Ga", "As", "Ga", "As", "Ga", "As", "Ga", "As", "Ga", "As", "Ga", "As", "Ga", "As", "Ga", "As", "Ga", "As", "Ga", "As", "Ga", "As", "Ga", "As", "Ga", "As", "Ga", "As", "Ga", "As", "Ga", "As", "Ga", "As", "Ga", "As", "As", "As", "As", "Ga", "Ga", "Ga", "Ga", "Ga", "Ga", "As", "As", "As", "As", "As", "Ga", "As", "Ga", "Ga", "Ga", "Ga", "Ga", "As", "As", "As", "As", "Ta", "Ta", "Ta", "Ta", "Ta", "Ta", "Ta", "Ta", "C", "C", "C", "C", "C", "C", "C", "C", "Ta", "Ta", "Ta", "Ta", "Ta", "Ta", "Ta", "Ta", "C", "C", "C", "C", "C", "C", "C", "C", "Ta", "Ta", "Ta", "Ta", "Ta", "Ta", "Ta", "Ta", "C", "C", "C", "C", "C", "C", "C", "C", "Ta", "Ta", "Ta", "Ta", "Ta", "Ta", "Ta", "Ta", "C", "C", "C", "C", "C", "C", "C", "C"], "cartesian_positions_angstrom": [[-2.006, 4.532, -16.863], [-3.517, 1.679, -16.849], [-0.496, 1.672, -16.839], [-11.019, 4.536, -16.838], [-5.023, 4.536, -16.841], [-9.519, 1.71, -16.81], [-6.52, 1.714, -16.82], [-8.021, 4.525, -16.798], [-2.008, 2.701, -15.563], [-0.496, 5.475, -15.581], [-3.515, 5.478, -15.586], [-11.024, 2.68, -15.551], [-5.018, 2.679, -15.556], [-9.529, 5.51, -15.528], [-6.512, 5.512, -15.534], [-8.019, 2.701, -15.499], [-2.007, 0.782, -14.449], [-11.032, 0.781, -14.386], [-5.008, 0.786, -14.39], [-0.484, 3.661, -14.366], [-3.533, 3.656, -14.366], [-8.016, 0.791, -14.337], [-9.544, 3.673, -14.292], [-6.496, 3.669, -14.298], [-4.782, 4.82, -12.34], [-11.254, 4.812, -12.342], [-2.012, 4.766, -12.342], [-2.0, 2.217, -12.282], [-8.015, 4.634, -12.304], [-6.468, 1.862, -12.282], [-9.55, 1.86, -12.279], [-2.002, 1.427, -9.988], [-6.076, 1.416, -9.946], [-4.063, 5.687, -10.048], [-9.961, 1.413, -9.946], [-11.974, 5.682, -10.051], [-8.017, 5.596, -9.941], [-2.004, 2.858, -8.017], [-6.013, 2.863, -7.986], [-10.024, 2.862, -7.987], [-12.027, 4.26, -8.039], [-4.011, 4.261, -8.04], [-8.019, 4.216, -7.962], [0.0, 0.0, -6.015], [-2.005, 1.418, -6.015], [-8.019, 0.0, -6.015], [-10.024, 1.418, -6.015], [-4.01, 0.0, -6.015], [-6.015, 1.418, -6.015], [-10.024, 2.835, -4.01], [0.0, 4.253, -4.01], [-6.015, 2.835, -4.01], [-8.019, 4.253, -4.01], [-2.005, 2.835, -4.01], [-4.01, 4.253, -4.01], [-8.019, 0.0, -2.005], [-10.024, 1.418, -2.005], [-4.01, 0.0, -2.005], [-6.015, 1.418, -2.005], [0.0, 0.0, -2.005], [-2.005, 1.418, -2.005], [-6.015, 2.835, 0.0], [-8.019, 4.253, 0.0], [-2.005, 2.835, 0.0], [-4.01, 4.253, 0.0], [-10.024, 2.835, 0.0], [-12.029, 4.253, 0.0], [-4.01, 0.0, 2.005], [-6.015, 1.418, 2.005], [0.0, 0.0, 2.005], [-2.005, 1.418, 2.005], [-8.019, 0.0, 2.005], [-10.024, 1.418, 2.005], [-2.005, 2.835, 4.01], [-4.01, 4.253, 4.01], [-10.024, 2.835, 4.01], [-12.029, 4.253, 4.01], [-6.015, 2.835, 4.01], [-8.019, 4.253, 4.01], [0.0, 0.0, 6.015], [-2.005, 1.418, 6.015], [-8.019, 0.0, 6.015], [-10.024, 1.418, 6.015], [-4.01, 0.0, 6.015], [-6.015, 1.418, 6.015], [-3.996, 4.238, 7.999], [-8.029, 4.239, 7.999], [-12.027, 4.277, 8.053], [-6.013, 2.859, 7.986], [-1.98, 2.83, 8.029], [-10.045, 2.83, 8.029], [-4.025, 5.704, 9.946], [-7.998, 5.704, 9.946], [-12.026, 5.667, 10.108], [-6.012, 1.427, 9.965], [-2.019, 1.396, 10.04], [-10.004, 1.396, 10.04], [-4.066, 4.328, 11.945], [-7.954, 4.329, 11.945], [-6.01, 2.862, 11.92], [-12.024, 4.067, 11.993], [-2.144, 2.81, 12.032], [-9.875, 2.812, 12.031], [-4.401, 5.048, 14.233], [-7.629, 5.042, 14.237], [0.0, 4.535, 14.338], [-6.011, 2.071, 14.306], [-2.82, 1.93, 14.318], [-9.199, 1.924, 14.318], [-12.015, 1.76, 14.377], [-6.009, 5.91, 16.297], [-4.483, 3.048, 16.253], [-7.527, 3.049, 16.256], [-2.987, 5.91, 16.381], [-1.5, 3.01, 16.352], [-9.028, 5.902, 16.386], [-10.509, 3.014, 16.355], [-12.019, 5.886, 16.496], [-6.007, 4.013, 17.476], [-4.495, 1.203, 17.5], [-7.517, 1.199, 17.505], [-2.997, 4.016, 17.532], [-9.016, 4.017, 17.536], [-1.503, 1.214, 17.59], [-10.51, 1.212, 17.597], [-12.019, 3.97, 17.577], [-6.005, 2.172, 18.772], [-4.508, 4.99, 18.792], [-7.506, 4.985, 18.804], [-3.009, 2.168, 18.826], [-9.003, 2.168, 18.827], [-1.506, 5.012, 18.844], [-10.506, 5.008, 18.855], [-12.021, 2.16, 18.862], [-12.021, 0.267, 20.168], [-10.506, 3.107, 20.155], [-3.011, 0.278, 20.134], [-1.506, 3.11, 20.153], [-6.005, 0.285, 20.115], [-4.512, 3.128, 20.126], [-9.0, 0.274, 20.14], [-7.5, 3.124, 20.129], [-3.006, 4.075, 21.472], [-1.499, 1.221, 21.49], [-6.008, 4.094, 21.452], [-4.508, 1.229, 21.47], [-9.006, 4.078, 21.48], [-7.504, 1.234, 21.471], [-12.019, 4.081, 21.482], [-10.507, 1.224, 21.495], [-1.495, 5.041, 22.739], [-12.017, 2.206, 22.743], [-4.506, 5.051, 22.732], [-3.002, 2.207, 22.733], [-7.508, 5.045, 22.736], [-6.008, 2.214, 22.732], [-10.513, 5.034, 22.742], [-9.01, 2.207, 22.739], [-4.508, 3.191, 23.977], [-3.001, 0.333, 23.996], [-7.511, 3.179, 23.998], [-6.008, 0.339, 23.995], [-10.513, 3.182, 24.002], [-9.009, 0.336, 24.007], [-1.493, 3.192, 23.983], [-12.017, 0.338, 24.004], [-2.999, 4.143, 25.316], [-1.486, 1.299, 25.327], [-6.012, 4.143, 25.33], [-4.51, 1.305, 25.323], [-9.012, 4.136, 25.348], [-7.517, 1.298, 25.335], [-12.013, 4.138, 25.336], [-10.507, 1.292, 25.339]]}}], "notes_on_the_results": {"notes": ["in cell 1 the two interfaces together are rich in the semiconductor's anions, as the search could choose among a face's endings and add atoms; a real contact with fewer to draw on could have another barrier", "at electron barriers under 0.23 eV the Fermi level is inside r²SCAN's own conduction band, whose electrons may hold the barrier up", "the search could add or remove atoms at the chemical potentials given, as if from a reservoir, and the interface energy includes what that gained; had the two crystals been their only source, with pure elements left over, the same cells would give 2.01 J/m², or less if those elements reacted in turn", "the calculated gap is 0.2 to 0.4 eV narrower than the measured one"]}, "run_times": ["structure search with the learned potential PET-MAD, 6 runs (110 to 236 atoms): 481 to 896 s each on 16 vCPUs (AMD EPYC, Intel Xeon).", "r²SCAN relaxation in our DFT code, 2 runs (234 to 236 atoms): 1,334 to 1,392 s each on 60 vCPUs (Intel Xeon).", "r²SCAN single point in our DFT code (234 atoms): 2,190 s on 60 vCPUs (Intel Xeon).", "r²SCAN single point in our DFT code, 2 runs (174 to 236 atoms): 178 to 516 s each on 60 vCPUs (AMD EPYC, Intel Xeon).", "r²SCAN relaxation in our DFT code (174 atoms): 459 s on 16 vCPUs (AMD EPYC)."]}